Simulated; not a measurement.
{"series": "on hydroxylated α-Al₂O₃(0001), with 15.3 bridging OH per nm²: a precursor of V binds at O–H and loses Cl as HCl", "what_changes": "the rest of the precursor", "about": "These values are gathered from the members' own records, and the series may have further members that aren't given here. A pair of members is compared in the methods that have both. The methods disagree on it if two put it in opposite orders, each by more than any stated margin, and it's otherwise too close to tell if one is within that margin. Signs are counted likewise. A percentage is null where the mean size is within the margin. Agreement between methods doesn't show that they're right.", "quantities": [{"quantity": "the barrier from the lowest earlier minimum on the surface to the saddle, in eV"}, {"quantity": "the largest rise on the whole way from the reactants to the products, any desorption included, in eV"}, {"quantity": "the saddle's energy from the gas, in eV", "methods_and_checks": ["Plane-wave PAW DFT on slabs in the DFT code, with no zero-point terms. A learned potential proposed the structures, r²SCAN+rVV10 converged them, and any other method is a single point on those. This sort of step missed our check against measurements. Against 4 measured apparent activation energies, of silanes with silica's OH and of water with Al–CH₃, with zero-point terms added, r²SCAN+rVV10 was off by 0.27 eV on average (31% of their mean size), and too low in 2. On the same structures the error was 0.26 eV (30%) in HSE06-D3(BJ), 0.28 eV (33%) in rev-vdW-DF2, 0.48 eV (56%) in RPBE. Of 5 differences over 0.3 eV between those cases, r²SCAN+rVV10 had the right sign in 3, and was off by 0.45 eV (55%) on average. One reference was measured in supercritical CO₂, and one is our slope through two measured rates. No barrier of a metal precursor, or on a nitride, was checked. As a rough test of energies, one molecule's ligand exchanges in r²SCAN+rVV10 released this share of a whole cycle's measured heat, which includes the film's condensation: 72% for Al₂O₃. RPBE has no dispersion term, so can put a state that dispersion binds, as it does a large adsorbed molecule, far too high. The methods' agreement is therefore also counted without it."], "members": [{"member": "VCl₄", "note": "Its own record lists a doubt.", "r²SCAN+rVV10": -0.54, "HSE06-D3(BJ)": -0.74, "rev-vdW-DF2": -0.36, "RPBE": 1.23}, {"member": "VOCl₃", "note": "Its own record lists a doubt. Its path starts with one bond already parted, for which no saddle was located. Its largest rise ends at a product far above its lowest.", "r²SCAN+rVV10": -0.69, "HSE06-D3(BJ)": -0.83, "rev-vdW-DF2": -0.58, "RPBE": 0.62, "ωB97M-V": -0.54}], "agreement": {"margin": 0.03, "all methods but RPBE": {"on_each_member's_sign": {"agree": 2, "disagree": 0}, "on_each_pair's_order": {"agree": 1, "disagree": 0}}, "all methods": {"on_each_member's_sign": {"agree": 0, "disagree": 2}, "on_each_pair's_order": {"agree": 1, "disagree": 0}}, "HSE06-D3(BJ) against r²SCAN+rVV10": {"on_each_member's_sign": {"agree": 2, "disagree": 0}, "on_each_pair's_order": {"agree": 1, "disagree": 0}, "mean_difference": -0.17, "mean_absolute_difference_as_percent_of_the_mean_size": 27.6, "mean_absolute_difference_in_changes_between_members_as_percent_of_their_mean_size": 40.0}, "rev-vdW-DF2 against r²SCAN+rVV10": {"on_each_member's_sign": {"agree": 2, "disagree": 0}, "on_each_pair's_order": {"agree": 1, "disagree": 0}, "mean_difference": 0.145, "mean_absolute_difference_as_percent_of_the_mean_size": 23.6, "mean_absolute_difference_in_changes_between_members_as_percent_of_their_mean_size": 46.7}, "RPBE against r²SCAN+rVV10": {"on_each_member's_sign": {"agree": 0, "disagree": 2}, "on_each_pair's_order": {"agree": 1, "disagree": 0}, "mean_difference": 1.54, "mean_absolute_difference_as_percent_of_the_mean_size": 250.4, "mean_absolute_difference_in_changes_between_members_as_percent_of_their_mean_size": 306.7}}}, {"quantity": "the reaction energy, in eV", "methods_and_checks": ["Plane-wave PAW DFT on slabs in the DFT code, with no zero-point terms. A learned potential proposed the structures, r²SCAN+rVV10 converged them, and any other method is a single point on those. This sort of step missed our check against measurements. Against 4 measured apparent activation energies, of silanes with silica's OH and of water with Al–CH₃, with zero-point terms added, r²SCAN+rVV10 was off by 0.27 eV on average (31% of their mean size), and too low in 2. On the same structures the error was 0.26 eV (30%) in HSE06-D3(BJ), 0.28 eV (33%) in rev-vdW-DF2, 0.48 eV (56%) in RPBE. Of 5 differences over 0.3 eV between those cases, r²SCAN+rVV10 had the right sign in 3, and was off by 0.45 eV (55%) on average. One reference was measured in supercritical CO₂, and one is our slope through two measured rates. No barrier of a metal precursor, or on a nitride, was checked. As a rough test of energies, one molecule's ligand exchanges in r²SCAN+rVV10 released this share of a whole cycle's measured heat, which includes the film's condensation: 72% for Al₂O₃. RPBE has no dispersion term, so can put a state that dispersion binds, as it does a large adsorbed molecule, far too high. The methods' agreement is therefore also counted without it."], "members": [{"member": "VCl₄", "note": "Its own record lists a doubt.", "r²SCAN+rVV10": -1.43, "HSE06-D3(BJ)": -1.69, "rev-vdW-DF2": -1.24, "RPBE": -0.23}, {"member": "VOCl₃", "note": "Its own record lists a doubt. Its largest rise ends at a product far above its lowest.", "r²SCAN+rVV10": -0.98, "HSE06-D3(BJ)": -1.13, "rev-vdW-DF2": -0.84, "RPBE": 0.09, "ωB97M-V": -1.0}], "agreement": {"margin": 0.03, "all methods but RPBE": {"on_each_member's_sign": {"agree": 2, "disagree": 0}, "on_each_pair's_order": {"agree": 1, "disagree": 0}}, "all methods": {"on_each_member's_sign": {"agree": 1, "disagree": 1}, "on_each_pair's_order": {"agree": 1, "disagree": 0}}, "HSE06-D3(BJ) against r²SCAN+rVV10": {"on_each_member's_sign": {"agree": 2, "disagree": 0}, "on_each_pair's_order": {"agree": 1, "disagree": 0}, "mean_difference": -0.205, "mean_absolute_difference_as_percent_of_the_mean_size": 17.0, "mean_absolute_difference_in_changes_between_members_as_percent_of_their_mean_size": 24.4}, "rev-vdW-DF2 against r²SCAN+rVV10": {"on_each_member's_sign": {"agree": 2, "disagree": 0}, "on_each_pair's_order": {"agree": 1, "disagree": 0}, "mean_difference": 0.165, "mean_absolute_difference_as_percent_of_the_mean_size": 13.7, "mean_absolute_difference_in_changes_between_members_as_percent_of_their_mean_size": 11.1}, "RPBE against r²SCAN+rVV10": {"on_each_member's_sign": {"agree": 1, "disagree": 1}, "on_each_pair's_order": {"agree": 1, "disagree": 0}, "mean_difference": 1.14, "mean_absolute_difference_as_percent_of_the_mean_size": 94.2, "mean_absolute_difference_in_changes_between_members_as_percent_of_their_mean_size": 28.9}}}]}